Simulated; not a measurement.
{"formula": "LaNi3Ga4", "space_group": "P4/mmm", "property": "optical response and colour of a metal", "method": {"name": "r²SCAN", "program": "dft", "known_error": "In our tests on 21 metals, its reflectance near 633 nm missed the measured one by 4 percentage points in the median, but by 19 to 28 in copper, TiN and AuAl₂, and in an earlier test by 38 in VN."}, "notes": ["The spectrum is that of independent particles, without local fields or spin–orbit coupling. The free electrons' damping isn't calculated, but taken as 0.1 eV. The transitions between bands are smeared by 0.1 eV, and their lifetimes, which would smooth peaks and dips, are left out.", "A reflectance is a flat surface's at normal incidence, and the colour is that of its mirror reflection in daylight. They and ε are means over polarisations. The film is free-standing and has that mean ε, and the sunlight is AM1.5G. The sphere is far smaller than the wavelength, and a value for a range is a mean over photon energy. The dip is the lowest clear local minimum from 390 to 750 nm, and its place is only rough.", "r²SCAN misplaces the f levels of La, so the transitions from or to them are unreliable.", "The lowest plasmon is taken as the first energy at which ε₁ rises through zero with an ε₂ under 2, or under 5 if that zero is sharp. The strongest peak of energy loss can lie far higher. Over 8 eV ε₁ often grazes zero, so the plasmon can be many eV wide, and another zero could have counted. Its energy hasn't been tested against measurement."], "structure": {"cell": {"a": 4.062, "c": 7.916}, "sites": [["La", "1a", 0, 0, 0], ["Ni", "1b", 0, 0, 0.5], ["Ni", "2h", 0.5, 0.5, 0.1525], ["Ga", "4i", 0, 0.5, 0.3292]], "relaxed_in": "r²SCAN", "starting_structure": "a calculated one from the Alexandria database"}, "values": {"unscreened_plasma_energy_of_free_electrons_eV": 5.37, "least_unscreened_plasma_energy_over_polarisations_eV": 3.79, "polarisation_of_plasmon_and_onset": "across c", "lowest_plasmon_eV": 14.02, "interband_onset_eV": null, "reflectance_percent": {"450 nm": 48, "550 nm": 55, "633 nm": 61, "650 nm": 62}, "permittivity_at_633_nm": {"ε1": -7.1, "ε2": 15}, "dip_in_reflectance": {"wavelength_nm": 420, "reflectance_percent": 45}, "interband_ε2": {"0.5 eV": 98, "0.75 eV": 43, "1 eV": 33, "1.25 eV": 23, "1.5 eV": 19, "2 eV": 15, "3 eV": 12, "5 eV": 6.3}, "plasmonic_quality_−ε1/ε2_at_633_nm": 0.46, "colour_CIELAB": {"L*": 80, "a*": 0, "b*": 7, "C*": 7}, "sunlight_absorbed_by_an_opaque_piece_percent": 34, "daylight_through_a_10_nm_film_percent": 29, "width_of_hyperbolic_range_eV": 0.0, "absorption_of_a_small_sphere_in_water_um2_per_um3": {"400 to 700 nm": 20, "700 to 1350 nm": 5.0}, "mean_interband_ε2_from_800_to_2500_nm": 36}, "ground_state": {"method": "r²SCAN", "program": "dft", "energy_above_hull_meV_per_atom": 106, "magnetic_order": "none"}, "notes_on_the_results": {"notes": ["The free electrons' plasma energy is 5.37 eV (6.0 across c and 3.8 along c). The plasmon is given for light polarised across c, where the crystal conducts best. With the transitions between bands, the lowest plasmon lies at 14.02 eV, where that polarisation's ε₁ rises through zero and ε₂, with the free electrons' part, is 0.65.", "Up to 8 eV, the mean ε₂ of the transitions between bands has a local peak of 7.4 at 6.2 eV. For light polarised across c, the ε₂ of the transitions between bands is already over 1 at 0.3 eV, the lowest energy that is looked at, so no onset is given. A clear window, in which it stays under 1 just above the plasmon, is looked for only where the plasmon lies under 5 eV.", "At 633 nm, depending on the polarisation, it reflects 59% across c and 65% along c, a contrast of 6 points.", "The absorption of a small sphere of it in water has no strong, clear peak between 0.5 and 5 eV, but rises to 78 μm² per μm³ by 5 eV. The sphere's plasmon needs ε₁ near −3.5 and a small ε₂.", "From 2.74 eV to 3.80 eV, ε₁ is negative for one polarisation and positive for another, and that is the widest of several such stretches. But to count as hyperbolic it has to be larger in size than ε₂ in both, and no such range is 0.05 eV wide. Within that stretch it comes nearest at 3.48 eV, where ε is −3.5 + 11i across c and 2.2 + 12i along c."]}, "run_times": {"this_property": ["r²SCAN single point with independent-particle optics (8 atoms, 486 k-points, 129 bands, k·p interpolation between the k-points): 95 s on 4 vCPUs (AMD EPYC)."]}}